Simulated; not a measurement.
{"formula": "Mn2Fe2Co2GaAl", "space_group": "P-4m2", "property": "Bader charges", "method": {"name": "r²SCAN, with Bader's analysis of the density", "program": "our DFT code", "known_error": "In our tests on over 100 crystals, our DFT code's and VASP's mean charges of an element differed by 0.01 e in the median, and by about 0.3 e at most, in perchlorates, where our DFT code's match a calculation with all the electrons."}, "notes": ["A Bader charge is not an oxidation state: in a salt it's usually smaller, and in an alloy it also counts how the atoms share the space.", "Our own script averages the atoms' charges, and gives any maximum of the density on a bond between two like atoms of a non-metal or metalloid to those atoms.", "Electrons between the atoms, as in an electride, count as an atom's unless the density has a maximum there.", "The remaining notes are on the crystal's structure and ground state.", "r²SCAN puts the magnetic metals Cr, Fe and Co too low in energy beside many of their compounds, so one that has been made can seem unstable, most of all where that element is among its competing phases.", "r²SCAN can give a metal moments that are too large, or that the real one lacks, and can choose the wrong order."], "caution": "The crystal's structure or ground state is in some doubt; see the notes after the results.", "values": {"mean_charges_e": {"Mn": 0.44, "Fe": -0.64, "Co": -0.68, "Ga": 0.02, "Al": 1.74}, "mean_basin_volumes_Å3": {"Mn": 11.0, "Fe": 14.0, "Co": 13.7, "Ga": 12.6, "Al": 6.2}}, "structure": {"cell": {"a": 4.082, "c": 5.779}, "sites": [["Mn", "1a", 0, 0, 0], ["Mn", "1c", 0.5, 0.5, 0.5], ["Fe", "2g", 0, 0.5, 0.2511], ["Co", "2g", 0, 0.5, 0.7494], ["Ga", "1b", 0.5, 0.5, 0], ["Al", "1d", 0, 0, 0.5]], "relaxed_in": "r²SCAN", "starting_structure": "a calculated one from the Open Quantum Materials Database"}, "ground_state": {"method": "r²SCAN", "program": "our DFT code", "energy_above_hull_meV_per_atom": 161, "magnetic_order": "ferrimagnetic", "kind_of_order_is_decided_in_this_method": false}, "notes_on_the_results": {"notes": ["The remaining notes are on the crystal's structure and ground state.", "The magnetic order is undecided, since the lowest states are too close to rank with confidence."]}, "run_times": {"this_property": ["Our DFT code, r²SCAN single point with Bader charges (8 atoms, 864 k-points, spin-polarised): 2.3 min on 4 vCPUs (AMD EPYC)."]}}